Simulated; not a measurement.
{"formula": "KLaPdO3", "space_group": "C2/m", "property": "spin–orbit splittings at the band edges", "method": {"name": "r²SCAN with spin–orbit coupling", "program": "dft", "known_error": "In our tests on 11 semiconductors with no atom heavier than tellurium, r²SCAN's split-off energies were typically 5% under the measured ones (in Carrier and Wei, arXiv:cond-mat/0403409), while its gaps are usually too narrow, and its spin splittings have had only one test against measurement (Sakano et al., arXiv:1205.3005)."}, "notes": ["The bands, and so the gap, were made self-consistent with spin–orbit coupling, with no atom moved.", "The crystal has an inversion, which with time reversal keeps every level twofold, so no band's spins are split.", "Coordinates of k are in the reciprocal axes of the conventional cell."], "caution": "The crystal's structure or ground state is in some doubt; see the notes after the results.", "structure": {"cell": {"a": 13.437, "b": 3.987, "c": 7.455, "beta": 105.69}, "sites": [["K", "4i", 0.1415, 0, 0.0654], ["La", "4i", 0.1504, 0, 0.5843], ["Pd", "4i", 0.4935, 0, 0.728], ["O", "4i", 0.0069, 0, 0.3028], ["O", "4i", 0.3338, 0, 0.6375], ["O", "4i", 0.3492, 0, 0.2132]], "relaxed_in": "r²SCAN", "starting_structure": "a measured one from the Crystallography Open Database"}, "values": {"r²SCAN_gap_without_the_coupling_eV": 0.69, "r²SCAN_gap_with_the_coupling_eV": 0.7, "valence_top_at": "near k = (0.01, 0.48, 0.03)", "conduction_bottom_at": "zone-boundary point k = (1, 0, 0)", "valence_spin_splitting_meV": 0, "valence_spin_splitting_coefficient_α_eV_Å": 0, "conduction_spin_splitting_meV": 0, "conduction_spin_splitting_coefficient_α_eV_Å": 0}, "ground_state": {"method": "r²SCAN", "program": "dft", "energy_above_hull_meV_per_atom": 0, "magnetic_order": "none"}, "notes_on_the_results": {"notes": ["Without the coupling, neither edge is a threefold level that lies clear of the other bands, so no split-off energy is given.", "The remaining notes are on the crystal's structure and ground state.", "In our tests on compounds of Rh, Ir, Pd, Pt or Au with oxygen or a halogen, so narrow a gap in r²SCAN was typically 45 to 65% narrower than HSE06's, which may itself be too wide."]}, "run_times": {"this_property": ["r²SCAN+SOC single point with band energies (12 atoms, 80 k-points, with a search for the band edges over many further k-points): 18 s on 16 vCPUs (AMD EPYC)."]}}